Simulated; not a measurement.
{"formula": "BaIr2Ga2", "space_group": "Fddd", "property": "relaxed structure and formation energy", "method": {"name": "r²SCAN", "program": "our DFT code", "known_error": "On alloys and other crystals with few anions or none in our tests, it missed measured formation enthalpies by 0.05 eV per atom and volumes by 1.5% on average. Its competing phases and elements may have used any of our builds. Put on one zero, their energies agreed within 0.13 meV per atom in nine of ten, but about one magnetic run in fifty ended in another state."}, "notes": ["A learned potential took the relaxation's first steps, and DFT finished it. No distortion of lower symmetry was looked for, except any that an order of spins or orbitals brings, so the crystal may be unstable against one.", "The values with spin–orbit coupling rest on a further run, with no atom moved. All the others leave it out. In our tests on six compounds, our DFT code and VASP differed by 0.01 eV per atom on average in the coupling's effect on the formation energy.", "The hull is built from a list of measured and predicted phases of these elements, in the same method. Most of those were relaxed by a learned potential and then loosely by DFT, which in a few left the potential's cell as it was.", "In our tests the cohesive energies of 22 transition metals missed by 0.4 eV per atom on average, and a compound carries its elements' errors in proportion.", "The formation energy is relative to bcc Ba, fcc Ir and α-Ga.", "Our list of phases has no other structure of this formula, so none was compared."], "caution": "Some of these results are doubtful; see the notes after them.", "structure": {"origin_choice": 2, "cell": {"a": 6.054, "b": 10.616, "c": 13.436}, "sites": [["Ba", "8a", 0.125, 0.125, 0.125], ["Ir", "16g", 0.125, 0.125, 0.5048], ["Ga", "16f", 0.125, 0.4474, 0.125]], "relaxed_in": "r²SCAN", "before_relaxation": {"source": "a calculated one from the Open Quantum Materials Database", "space_group": "Fddd", "origin_choice": 2, "cell": {"a": 6.089, "b": 10.659, "c": 13.623}, "sites": [["Ba", "8a", 0.125, 0.125, 0.125], ["Ir", "16g", 0.125, 0.125, 0.505], ["Ga", "16f", 0.125, 0.4468, 0.125]]}}, "values": {"formation_energy_eV_per_atom": -0.648, "energy_above_hull_meV_per_atom": 0, "cohesive_energy_eV_per_atom": 5.04, "band_gap_eV": 0.0, "states_at_fermi_level_per_eV_per_atom": 0.05, "unenhanced_sommerfeld_coefficient_mJ_per_K2_per_mol_of_atoms": 0.12, "density_g_per_cm3": 10.17, "volume_Å3_per_atom": 21.59, "magnetic_order": "none", "formation_energy_with_spin_orbit_eV_per_atom": -0.625, "band_gap_with_spin_orbit_eV": 0.0, "states_at_fermi_level_with_spin_orbit_per_eV_per_atom": 0.06, "dimensions_of_bonding": 3, "is_polar": false, "nearest_neighbours_Å": {"Ir–Ga": 2.43, "Ba–Ga": 3.42}, "neighbours": {"Ba": "10 Ga (2 at 3.42, 4 at 3.57 and 4 at 3.76 Å) and 8 Ir (4 at 3.43 and 4 at 3.52 Å)", "Ir": "4 Ga (2 at 2.43 and 2 at 2.48 Å), 3 Ir (2 at 3.06 and 1 at 3.23 Å) and 4 Ba (2 at 3.43 and 2 at 3.52 Å)", "Ga": "4 Ir (2 at 2.43 and 2 at 2.48 Å), 5 Ga (2 at 3.39, 1 at 3.77 and 2 at 3.85 Å) and 5 Ba (1 at 3.42, 2 at 3.57 and 2 at 3.76 Å)"}, "lowest_mixture_of_other_formulas": [{"formula": "BaIr2Ga3", "space_group": "Cmcm", "share_of_atoms": 0.8, "formation_energy_eV_per_atom": -0.632, "structure_is_from": "OQMD"}, {"formula": "BaIr2", "space_group": "P4_332", "share_of_atoms": 0.2, "formation_energy_eV_per_atom": -0.362, "structure_is_by_analogy": true}], "energy_above_that_mixture_meV_per_atom": -70}, "notes_on_the_results": {"notes": ["The states at the Fermi level are averaged over about 0.1 eV. Its bands overlap so little that this average may be what gives it most of them, so they and the Sommerfeld coefficient are only rough.", "The relaxed crystal is itself among the listed phases, one from OQMD.", "No lower state came from starting with parallel spins.", "It has no gap, as the valence and conduction bands overlap, by at least 0.14 eV.", "With spin–orbit coupling it has no gap, as the valence and conduction bands overlap by at least 0.11 eV. Without it there is none, as they overlap by at least 0.14 eV. The two overlaps come from different k-points, so a change in them needn't all be the coupling's.", "Its bands, in r²SCAN, touch or overlap only slightly, and that functional can close a real gap."]}, "run_times": {"relaxation_and_ground_state": ["The learned potential PET-MAD, first guess at the structure, which DFT may not use (10 atoms): 15 s on 4 vCPUs (AMD EPYC).", "Our DFT code, r²SCAN single point, 5 runs (10 atoms): from 10 s (45 k-points, spin-polarised) to 20 s (160 k-points, spin-polarised, light settings) on 4 vCPUs (AMD EPYC), summing to 69 s.", "Our DFT code, r²SCAN single point (10 atoms, 8×8×8 k-mesh): 10 s on 16 vCPUs (AMD EPYC).", "Our DFT code, r²SCAN relaxation (10 atoms, 96 k-points, 5 steps): 17 s on 4 vCPUs (AMD EPYC).", "Our DFT code, r²SCAN single point with band energies, 2 runs (10 atoms, 240 k-points): 17 s (bands at 195 k-points) and 24 s (bands at 588 k-points) on 16 vCPUs (AMD EPYC).", "Our DFT code, r²SCAN single point with band energies (10 atoms, 240 k-points, bands at 31 k-points): 25 s on 4 vCPUs (AMD EPYC).", "Our DFT code, r²SCAN single point with density of states (10 atoms, 5×5×5 k-mesh, 10×10×10 k-mesh for the density of states): 12 s on 16 vCPUs (AMD EPYC).", "Our DFT code, r²SCAN+SOC single point with density of states (10 atoms, 5×5×5 k-mesh, 10×10×10 k-mesh for the density of states): 2.2 min on 16 vCPUs (AMD EPYC).", "Our DFT code, r²SCAN+SOC single point with band energies (10 atoms, 5×5×5 k-mesh, bands at 12 k-points): 17 s on 16 vCPUs (AMD EPYC).", "Together these used 65 vCPU-minutes."]}}